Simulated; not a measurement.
{"formula": "ZnSn3Sb4", "space_group": "R3m", "property": "orbital make-up of the electronic states", "method": {"name": "r²SCAN+rVV10, with Löwdin's projections of the states", "program": "our DFT code", "known_error": "In our tests on 61 crystals, our DFT code and VASP agreed within 0.05 eV on a centre and 1 point on a share nine times in ten, but another choice of orbitals often changes a share by 10 to 60% of itself, and typically moves a centre by 0.1 eV, or by 0.3 for an early metal's d and 0.7 for a metal's p."}, "notes": ["Our DFT code projects the states on free atoms' orbitals, made orthogonal by Löwdin's method, and our own script averages over energy, so counts and shares are approximate.", "A shell's centre is the mean energy of the middle 80% of its filled states, over all its element's atoms, and its marks are the means around their 10% and 90% points. Its count includes its share of the bonds, so a formally empty shell has one too.", "In our tests against measurement (in arXiv:1505.05245 and arXiv:2007.11150), r²SCAN put the d states of Zn and Cd 1.6 to 3.2 eV too high.", "Energies are from the Fermi level, and states are counted down to −17 eV. A shell may have gaps between its marks, so its centre is a mean and needn't be a level. Weight in a distant band can pull a mark far out, and the centre too.", "Densities of states are of both spins, and are converged to about 5%, except beside narrow peaks and in dips. Those at the Fermi level are averaged over about 0.1 eV, so beside a steep edge they take in its tail.", "The rest of the states lies in shells that aren't named, such as most elements' outer s, or in no orbital, as between the atoms. Most metals' empty p shells aren't projected on, so their neighbours' counts and shares take in part of that weight.", "These states are calculated without spin–orbit coupling, which would split Sb 5p and Sn 5p."], "structure": {"cell": {"a": 4.397, "c": 50.643}, "sites": [["Zn", "3a", 0, 0, 0], ["Sn", "3a", 0, 0, 0.2532], ["Sn", "3a", 0, 0, 0.5028], ["Sn", "3a", 0, 0, 0.7312], ["Sb", "3a", 0, 0, 0.1973], ["Sb", "3a", 0, 0, 0.4237], ["Sb", "3a", 0, 0, 0.6758], ["Sb", "3a", 0, 0, 0.9453]], "relaxed_in": "r²SCAN+rVV10", "starting_structure": "a calculated one from the Alexandria database"}, "values": {"filled_shells": {"Zn 3d": {"electrons_per_atom": 10.0, "centre_eV": -7.31, "lower_mark_eV": -7.5, "upper_mark_eV": -7.0}, "Sn 5s": {"electrons_per_atom": 1.5, "centre_eV": -7.55, "lower_mark_eV": -10.9, "upper_mark_eV": -3.4}, "Sn 5p": {"electrons_per_atom": 2.4, "centre_eV": -3.45, "lower_mark_eV": null, "upper_mark_eV": -1.3}, "Sb 5s": {"electrons_per_atom": 1.7, "centre_eV": -9.46, "lower_mark_eV": -11.1, "upper_mark_eV": -4.7}, "Sb 5p": {"electrons_per_atom": 3.6, "centre_eV": -2.83, "lower_mark_eV": -6.6, "upper_mark_eV": -0.9}}, "states_at_the_fermi_level_per_eV_per_atom": 0.17, "mean_states_per_eV_per_atom_in_ranges_from_the_fermi_level": {"−1.5 to 0 eV": 0.37, "−0.3 to 0 eV": 0.12, "0 to 0.3 eV": 0.17, "0 to 1.5 eV": 0.35}, "shares_at_the_fermi_level_percent": {"Sb 5p": 58, "Sn 5p": 18, "Sn 5s": 12, "Sb 5s": 6, "Zn 3d": 1, "the rest": 6}, "states_at_the_fermi_level_per_eV_per_atom_of_its_element": {"Zn 3d": 0.016, "Sn 5s": 0.054, "Sn 5p": 0.079, "Sb 5s": 0.02, "Sb 5p": 0.19}}, "ground_state": {"method": "r²SCAN+rVV10", "program": "our DFT code", "energy_above_hull_meV_per_atom": 102, "magnetic_order": "none"}, "notes_on_the_results": {"notes": ["Part of Sn 5p lies far down, among the s bands, which pull its lower mark down to −9.4 eV, so that isn't given as a value.", "Within 1.5 eV of the Fermi level the density of states, per eV and atom and averaged over about 0.1 eV, is highest (0.86) at −0.95 eV. It stays above half of that from −1.18 to −0.78 eV. Within 1.5 eV of the Fermi level it is lowest (0.12) at −0.15 eV."]}, "run_times": {"this_property": ["Our DFT code, r²SCAN+rVV10 single point with density of states (8 atoms, 9×9×9 k-mesh, 17×17×17 k-mesh for the density of states): 2.6 min on 16 vCPUs (Intel Xeon)."]}}